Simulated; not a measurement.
{"formula": "Sr8As2P3", "space_group": "Cmmm", "property": "orbital make-up of the electronic states", "method": {"name": "r²SCAN+rVV10, with Löwdin's projections of the states", "program": "our DFT code", "known_error": "In our tests on 61 crystals, our DFT code and VASP agreed within 0.05 eV on a centre and 1 point on a share nine times in ten, but another choice of orbitals often changes a share by 10 to 60% of itself, and typically moves a centre by 0.1 eV, or by 0.3 for an early metal's d and 0.7 for a metal's p."}, "notes": ["Our DFT code projects the states on free atoms' orbitals, made orthogonal by Löwdin's method, and our own script averages over energy, so counts and shares are approximate.", "A shell's centre is the mean energy of the middle 80% of its filled states, over all its element's atoms, and its marks are the means around their 10% and 90% points. Its count includes its share of the bonds, so a formally empty shell has one too.", "Energies are from the Fermi level, and states are counted down to −17 eV. A shell may have gaps between its marks, so its centre is a mean and needn't be a level. Weight in a distant band can pull a mark far out, and the centre too.", "Densities of states are of both spins, and are converged to about 5%, except beside narrow peaks and in dips. Those at the Fermi level are averaged over about 0.1 eV, so beside a steep edge they take in its tail.", "The rest of the states lies in shells that aren't named, such as most elements' outer s, or in no orbital, as between the atoms. Most metals' empty p shells aren't projected on, so their neighbours' counts and shares take in part of that weight.", "The empty d shell of Sr is projected on for the shares, and not for the counts.", "The d shell of Sr is wide enough to take in part of the neighbours' states, so its weight at the Fermi level can be too high."], "caution": "The crystal's structure or ground state is in some doubt; see the notes after the results.", "values": {"filled_shells": {"As 4s": {"electrons_per_atom": 1.8, "centre_eV": -10.54, "lower_mark_eV": -10.7, "upper_mark_eV": -10.2}, "As 4p": {"electrons_per_atom": 4.9, "centre_eV": -2.5, "lower_mark_eV": -3.3, "upper_mark_eV": -1.8}, "P 3p": {"electrons_per_atom": 4.9, "centre_eV": -2.4, "lower_mark_eV": -3.4, "upper_mark_eV": -1.4}}, "states_at_the_fermi_level_per_eV_per_atom": 0.19, "mean_states_per_eV_per_atom_in_ranges_from_the_fermi_level": {"−1.5 to 0 eV": 0.23, "−0.3 to 0 eV": 0.15, "0 to 0.3 eV": 0.24, "0 to 1.5 eV": 0.43}, "shares_at_the_fermi_level_percent": {"Sr 4d": 67, "As 4p": 6, "P 3p": 6, "As 4s": 1, "the rest": 20}, "states_at_the_fermi_level_per_eV_per_atom_of_its_element": {"Sr 4d": 0.21, "As 4s": 0.011, "As 4p": 0.08, "P 3p": 0.051}}, "structure": {"cell": {"a": 10.567, "b": 14.907, "c": 5.207}, "sites": [["Sr", "4i", 0, 0.1255, 0], ["Sr", "4i", 0, 0.3875, 0], ["Sr", "8q", 0.2344, 0.3803, 0.5], ["As", "4j", 0, 0.237, 0.5], ["P", "2c", 0.5, 0, 0.5], ["P", "4g", 0.2256, 0, 0]], "relaxed_in": "r²SCAN+rVV10", "starting_structure": "a calculated one from the Alexandria database"}, "ground_state": {"method": "r²SCAN+rVV10", "program": "our DFT code", "energy_above_hull_meV_per_atom": 77, "magnetic_order": "ferromagnetic", "kind_of_order_is_decided_in_this_method": false}, "notes_on_the_results": {"notes": ["Within 1.5 eV of the Fermi level the density of states, per eV and atom and averaged over about 0.1 eV, is highest (0.96) at −1.35 eV. It stays above half of that from −1.73 to −1.23 eV, which reaches beyond those 1.5 eV. Within 1.5 eV of the Fermi level it is lowest (0.006) at −0.95 eV.", "The remaining notes are on the crystal's structure and ground state.", "The magnetic order is undecided, since no order with opposed spins was tried. DFT often gives a metal weak moments that the real one lacks, so this one's may not be real."]}, "run_times": {"this_property": ["Our DFT code, r²SCAN+rVV10 single point with density of states, 2 runs (13 atoms, 112 k-points, 832-point k-mesh for the density of states, spin-polarised): 75 to 89 s each on 16 vCPUs (AMD EPYC).", "Of these, the runs added for the analysis of the shells (methods run: r²SCAN+rVV10) used 20 vCPU-minutes.", "Of these, the runs added for the analysis of the Fermi level (methods run: r²SCAN+rVV10) used 24 vCPU-minutes.", "A calculation may also rest on runs that weren't added for it."]}}